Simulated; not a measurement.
{"formula": "Zr6Zn5Ga", "space_group": "Immm", "property": "surface energy and work function", "of": {"face": "(1 0 0)", "termination": "Zr6Zn5Ga, with Zr6Zn5Ga at 2.35 Å beneath it as cut"}, "method": {"name": "r²SCAN on a slab", "program": "dft", "known_error": "In our r²SCAN tests, work functions were 0.2 eV too low on average and up to 0.7 (37 faces of 16 crystals), and five elements' mean surface energies within 21% of measurement; compounds' are untested."}, "notes": ["The surface stress is rough: in our test on one face of a metal, it went from 0.8 to 1.9 N/m with the mesh and the thickness.", "The cut breaks 21.2 Zr–Zn (2.88 Å), 12.7 Zr–Zr (3.32 Å), 8.5 Zn–Zn (3.28 to 3.32 Å) and 4.2 Zr–Ga (2.88 Å) bonds per nm², for the two new faces together.", "The slab is bare and stoichiometric. A learned potential (PET-OMat) chose its cut and starting positions, from which r²SCAN relaxed it. A reconstruction may have been missed, and no other thickness was tried."], "structure": {"cell": {"a": 4.694, "b": 6.688, "c": 14.083}, "sites": [["Zr", "4g", 0, 0.2491, 0], ["Zr", "8l", 0, 0.2504, 0.3334], ["Zn", "2b", 0, 0.5, 0.5], ["Zn", "4i", 0, 0, 0.1671], ["Zn", "4j", 0.5, 0, 0.3302], ["Ga", "2c", 0.5, 0.5, 0]], "relaxed_in": "r²SCAN", "starting_structure": "a calculated one from the Alexandria database", "slab": {"atoms": 60, "thickness_A": 11.7, "surface_cell": {"a": 6.69, "b": 14.08, "gamma": 90.0}}}, "values": {"surface_energy_J_per_m2": 1.76, "work_function_eV": 4.15, "tensile_surface_stress_averaged_over_directions_N_per_m": 2.2, "outer_atoms_move_out_from_slab_middle_A": {"Zr": -0.02, "Zn": 0.03, "Ga": 0.23}}, "ground_state": {"method": "r²SCAN", "program": "dft", "energy_above_hull_meV_per_atom": 34, "magnetic_order": "none"}, "run_times": {"this_property": ["The learned potential PET-OMat, first guess at the structure, which DFT may not use (12 atoms): 8 s on 4 vCPUs (AMD EPYC).", "The learned potential PET-OMat, screening and relaxations of candidate slabs, 3 runs (at most 112 atoms): from 38 s (1 face) to 3.5 min (15 faces) on 16 vCPUs, summing to 4.9 min.", "r²SCAN relaxation in a fixed cell, 5 runs (cell with vacuum): from 36 s (24 atoms, 48 k-points, 7 steps) to 3.1 min (48 atoms, 20 k-points, 6 steps) on 16 vCPUs (Intel Xeon), summing to 8.2 min.", "r²SCAN single point, 9 runs: from 45 s (24 atoms, 108 k-points, cell with vacuum) to 2.7 min (48 atoms, 42 k-points, cell with vacuum) on 16 vCPUs (Intel Xeon), summing to 13 min.", "Together these used 7.1 vCPU-hours.", "These runs were for 5 cuts of its faces together."]}}